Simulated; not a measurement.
{"formula": "La6IrPt5", "space_group": "C2/m", "property": "plasma frequency and Fermi velocity", "method": {"name": "r²SCAN", "program": "The DFT code and BoltzTraP2 26.3.1", "known_error": "In our tests on 28 metals, its plasma frequencies missed the measured ones by 13% in the median and were mostly too high, most of all in the magnets Fe and FeSn, at 1.7 and 2.6 times the measured."}, "notes": ["The sums over the Fermi surface are at 300 K, without spin–orbit coupling. The plasma frequency is Drude's, unscreened. All electrons are taken to have one mean free path λ, which isn't calculated. Correlations that make electrons heavier are left out."], "caution": "Some of these results are doubtful; see the notes after them.", "structure": {"cell": {"a": 7.337, "b": 12.681, "c": 7.331, "beta": 109.49}, "sites": [["La", "4i", 0.2425, 0, 0.7526], ["La", "8j", 0.2438, 0.1625, 0.2445], ["Ir", "2a", 0, 0, 0], ["Pt", "2d", 0, 0.5, 0.5], ["Pt", "4g", 0, 0.3339, 0], ["Pt", "4h", 0, 0.1702, 0.5]], "relaxed_in": "r²SCAN", "starting_structure": "a calculated one from the Alexandria database"}, "values": {"plasma_frequency_eV": 4.54, "rms_fermi_velocity_1e5_m_per_s": 6.43, "resistivity_times_mean_free_path_1e-16_ohm_m2": 16.5, "lowest_plasma_frequency_eV": 4.3, "highest_plasma_frequency_eV": 4.71, "resistivity_times_mean_free_path_along_best_axis_1e-16_ohm_m2": 15.7, "resistivity_times_mean_free_path_along_worst_axis_1e-16_ohm_m2": 17.8}, "ground_state": {"method": "r²SCAN", "program": "dft", "energy_above_hull_meV_per_atom": 38, "magnetic_order": "none"}, "notes_on_the_results": {"notes": ["The plasma frequency is 4.71 eV along b, 4.60 at 4° from a and 4.30 at 4° from the normal to the ab plane, with a root mean square of 4.54. On their own k-mesh, these sums have 0.51 states per eV and atom at the Fermi level.", "The resistivity times λ is 15.7 × 10⁻¹⁶ Ω m² along b, 16.1 at 8° from a and 17.8 at 8° from the normal to the ab plane, with a harmonic mean of 16.5.", "These figures aren't quite converged: between the two densest k-meshes that were used, the lowest, the middle and the highest plasma frequency differ by 0.20, 0.08 and 0.13 eV, and their root mean square by 3%.", "A check of the slopes at some points suggests that the interpolation makes the plasma frequency about 5% too low."]}, "run_times": {"this_property": ["r²SCAN single point with band energies, 27 runs (12 atoms, 135 k-points): from 18 s (bands at 320 k-points) to 1.9 min (bands at 928 k-points) on 16 vCPUs, summing to 31 min.", "BoltzTraP2, band interpolation and Boltzmann transport, 4 runs (12 atoms, 6 bands): from 5 s (77 irreducible k-points) to 11 s (1,411 irreducible k-points) on 4 vCPUs (AMD EPYC), summing to 27 s.", "BoltzTraP2, band interpolation and Boltzmann transport, 2 runs (12 atoms, 6 bands): 39 s (4,069 irreducible k-points) and 8.4 min (11,144 irreducible k-points) on 32 vCPUs (AMD EPYC).", "Together these used 13 vCPU-hours."]}}